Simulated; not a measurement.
{"series": "Permittivity and gap: perovskite ATiO₃ with 4 Sr for A and 4 Hf for Ti in 8 formula units, with its cations in a quasi-random order, stress-free", "what_changes": "A", "about": "These values are gathered from the members' own records, and the series may have further members that aren't given here. A pair of members is compared in the methods that have both. The methods disagree on it if two put it in opposite orders, each by more than any stated margin, and it's otherwise too close to tell if one is within that margin. Signs are counted likewise. A percentage is null where the mean size is within the margin. Agreement between methods doesn't show that they're right.", "quantities": [{"quantity": "1000 over the mean static permittivity", "methods_and_checks": [{"for": ["Ba"], "about": "DFT in VASP at 0 K, in small ordered cells, from structures that the learned potential PET-MAD proposed. Each functional has its own relaxations. A ferroelectric cell's permittivity is that of one frozen domain. So a dopant or strain that makes it more polar can lower it here, and yet raise it at room temperature, by bringing the Curie point nearer. No such permittivity has a check against measurements. Of the checks against measurements that bear on such cells, r²SCAN+rVV10 passed 2 and missed 3, as the members' records say. It missed the check of changes with doping and alloying. A doped cell is one arrangement in one shape of cell, either of which can decide the sign of a change."}, {"for": ["Ca"], "about": "DFT in VASP at 0 K, in small ordered cells, from structures that the learned potential PET-MAD proposed. Each functional has its own relaxations. A ferroelectric cell's permittivity is that of one frozen domain. So a dopant or strain that makes it more polar can lower it here, and yet raise it at room temperature, by bringing the Curie point nearer. No such permittivity has a check against measurements. Of the checks against measurements that bear on such cells, r²SCAN+rVV10 passed 2 and missed 3, as the members' records say. It missed the check of changes with doping and alloying. A doped cell is one arrangement in one shape of cell, either of which can decide the sign of a change. Undoped CaTiO₃'s permittivity in r²SCAN+rVV10 is about 290 to 590 along its axes, against a measured 170 at room temperature (quoted by Železný and others)."}], "members": [{"member": "Ba", "note": "As the cell repeats, its added Sr and Hf atoms form an endless network of sites under 4 Å apart. By formal charges, its ions' shifts give a polarisation in µC/cm² of 8.6 in r²SCAN+rVV10, 8.8 in PBEsol and 7.5 in the LDA. Its own record lists a doubt.", "r²SCAN+rVV10": 19.1, "PBEsol": 16.1, "LDA": 17.6}, {"member": "Ca", "note": "As the cell repeats, its added Sr and Hf atoms form an endless network of sites under 4 Å apart. Its own record lists a doubt."}]}, {"quantity": "the permittivity between fields of ±1 MV/cm along the most polarisable axis", "methods_and_checks": ["DFT in VASP at 0 K, in small ordered cells, from structures that the learned potential PET-MAD proposed. Each functional has its own relaxations. Of the checks against measurements that bear on such cells, r²SCAN+rVV10 passed none and missed 1, as the members' records say. A doped cell is one arrangement in one shape of cell, either of which can decide the sign of a change."], "members": [{"member": "Ba", "note": "As the cell repeats, its added Sr and Hf atoms form an endless network of sites under 4 Å apart. Its own record lists a doubt.", "r²SCAN+rVV10": 55.3, "PBEsol": 66.2, "LDA": 60.7}, {"member": "Ca", "note": "As the cell repeats, its added Sr and Hf atoms form an endless network of sites under 4 Å apart. Its own record lists a doubt."}]}, {"quantity": "the gap, in eV", "methods_and_checks": ["DFT in VASP at 0 K, in small ordered cells, from structures that the learned potential PET-MAD proposed. Each functional has its own relaxations, but for the hybrids and any G₀W₀, which are on the r²SCAN+rVV10 structures. Of the checks against measurements that bear on such cells, HSE06 passed 1 and missed none, as the members' records say. A doped cell is one arrangement in one shape of cell, either of which can decide the sign of a change."], "members": [{"member": "Ba", "note": "As the cell repeats, its added Sr and Hf atoms form an endless network of sites under 4 Å apart. Its own record lists a doubt.", "r²SCAN+rVV10": 3.04, "PBEsol": 2.67, "LDA": 2.6, "HSE06": 4.19, "dielectric-dependent hybrid": 4.41}, {"member": "Ca", "note": "As the cell repeats, its added Sr and Hf atoms form an endless network of sites under 4 Å apart. Its own record lists a doubt.", "r²SCAN+rVV10": 3.09, "PBEsol": 2.72, "LDA": 2.69, "HSE06": 4.26, "dielectric-dependent hybrid": 4.52}], "agreement": {"margin": 0.02, "all methods": {"on_each_member's_sign": {"agree": 2, "disagree": 0}, "on_each_pair's_order": {"agree": 1, "disagree": 0}}, "PBEsol against r²SCAN+rVV10": {"on_each_member's_sign": {"agree": 2, "disagree": 0}, "on_each_pair's_order": {"agree": 1, "disagree": 0}, "mean_difference": -0.37, "mean_absolute_difference_as_percent_of_the_mean_size": 12.1, "mean_absolute_difference_in_changes_between_members_as_percent_of_their_mean_size": 0.0}, "LDA against r²SCAN+rVV10": {"on_each_member's_sign": {"agree": 2, "disagree": 0}, "on_each_pair's_order": {"agree": 1, "disagree": 0}, "mean_difference": -0.42, "mean_absolute_difference_as_percent_of_the_mean_size": 13.7, "mean_absolute_difference_in_changes_between_members_as_percent_of_their_mean_size": 80.0}, "HSE06 against r²SCAN+rVV10": {"on_each_member's_sign": {"agree": 2, "disagree": 0}, "on_each_pair's_order": {"agree": 1, "disagree": 0}, "mean_difference": 1.16, "mean_absolute_difference_as_percent_of_the_mean_size": 37.8, "mean_absolute_difference_in_changes_between_members_as_percent_of_their_mean_size": 40.0}, "dielectric-dependent hybrid against r²SCAN+rVV10": {"on_each_member's_sign": {"agree": 2, "disagree": 0}, "on_each_pair's_order": {"agree": 1, "disagree": 0}, "mean_difference": 1.4, "mean_absolute_difference_as_percent_of_the_mean_size": 45.7, "mean_absolute_difference_in_changes_between_members_as_percent_of_their_mean_size": 120.0}}}]}